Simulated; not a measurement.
{"formula": "Ba2CaGaTe5", "space_group": "Cmc2_1", "property": "Bader charges", "method": {"name": "r²SCAN+rVV10, with Bader's analysis of the density", "program": "our DFT code", "known_error": "In our tests on over 100 crystals, our DFT code's and VASP's mean charges of an element differed by 0.01 e in the median, and by about 0.3 e at most, in perchlorates, where our DFT code's match a calculation with all the electrons."}, "notes": ["Sites are numbered by element in the order of the structure's list, and are given only where an element's atoms differ by 0.05 e or more.", "A Bader charge is not an oxidation state: in a salt it's usually smaller, and in an alloy it also counts how the atoms share the space.", "Our own script averages the atoms' charges, and gives any maximum of the density on a bond between two like atoms of a non-metal or metalloid to those atoms.", "The values leave out spin–orbit coupling.", "The remaining notes are on the crystal's structure and ground state.", "A non-collinear magnetic order, of which none was calculated, may be lower.", "The ground state's band edges weren't searched for again with spin–orbit coupling, so its gap with that may be too wide. The ground state's two gaps alone don't show whether spin–orbit coupling has inverted the bands.", "Where the moments lie on non-metals, the gap in r²SCAN+rVV10 can be far narrower than a hybrid functional's.", "r²SCAN+rVV10 can choose the wrong magnetic order, or give one to a crystal that really has none."], "caution": "The crystal's structure or ground state is in some doubt; see the notes after the results.", "values": {"mean_charges_e": {"Ba": 1.4, "Ca": 1.46, "Ga": 0.64, "Te": -0.98}, "charges_of_unlike_sites_e": {"Te1": -0.75, "Te2": -1.0, "Te3": -1.08, "Te4": -1.28, "Te5": -0.8}, "mean_basin_volumes_Å3": {"Ba": 28.1, "Ca": 14.8, "Ga": 18.3, "Te": 45.9}}, "structure": {"cell": {"a": 4.568, "b": 19.424, "c": 14.364}, "sites": [["Ba", "4a", 0, 0.1196, 0], ["Ba", "4a", 0, 0.1355, 0.3388], ["Ca", "4a", 0, 0.1814, 0.6651], ["Ga", "4a", 0, 0.4572, 0.2796], ["Te", "4a", 0, 0.0164, 0.6801], ["Te", "4a", 0, 0.3161, 0.0134], ["Te", "4a", 0, 0.3251, 0.3236], ["Te", "4a", 0, 0.338, 0.665], ["Te", "4a", 0, 0.5177, 0.4423]], "relaxed_in": "r²SCAN+rVV10", "starting_structure": "a calculated one from the Alexandria database"}, "ground_state": {"method": "r²SCAN+rVV10", "program": "our DFT code", "energy_above_hull_meV_per_atom": 87, "magnetic_order": "antiferromagnetic"}, "notes_on_the_results": {"notes": ["The remaining notes are on the crystal's structure and ground state.", "The crystal's relaxation moved far from the starting structure.", "In its magnetic order, a distortion shifts atoms by up to 0.01 Å, which is averaged out in the structure that is given."]}, "run_times": {"this_property": ["Our DFT code, r²SCAN+rVV10 single point with Bader charges (36 atoms, 80 k-points, spin-polarised): 17 min on 16 vCPUs (AMD EPYC)."]}}